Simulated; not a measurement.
{"formula": "MnScF7", "space_group": "P2_1", "property": "electric field gradients and quadrupole couplings", "method": {"name": "r²SCAN+U (U = 1.7 eV on Mn)", "program": "dft", "known_error": "In our tests on 74 crystals, none a known magnet or with a U, 83 quadrupole couplings lay typically 10% from the measured ones, but small ones can be far off, and in four salts with nearly degenerate d orbitals Fe's Mössbauer splittings were mostly 1.6 to 3 times too large."}, "notes": ["The gradients are for atoms at rest. Vzz is the tensor's principal value of largest size. A coupling is the size of eQVzz/h, for the isotope's tabulated quadrupole moment Q (Stone, IAEA, INDC(NDS)-0833, 2021). A site's number counts its element's sites in the structure's order.", "The gradients are those of the magnetic state, whose order, uneven filling of the orbitals or slight distortion can give a site a gradient or an asymmetry that the structure's symmetry forbids. Where it makes a site's atoms differ, the largest is given. An NQR line leaves out the hyperfine field of that order, which would split it.", "The remaining notes are on the crystal's structure and ground state.", "In our tests on five chlorides and bromides, the gap in r²SCAN with a U was up to 1.5 eV too narrow. We have tested no fluoride, whose gap may be several eV too narrow.", "r²SCAN+U can choose the wrong magnetic order, or give one to a crystal that really has none."], "values": {"sites": {"Mn": {"Vzz_1e21_V_per_m2": -4.44, "asymmetry": 0.01, "isotope": "55Mn", "quadrupole_coupling_size_MHz": 35.4, "highest_NQR_line_MHz": 10.6}, "Sc": {"Vzz_1e21_V_per_m2": 3.3, "asymmetry": 0.16, "Vzz_axis": "at 89° to its shortest bond (to F)", "isotope": "45Sc", "quadrupole_coupling_size_MHz": 17.5, "highest_NQR_line_MHz": 3.75}, "F1": {"Vzz_1e21_V_per_m2": 16.8, "asymmetry": 0.11}, "F2": {"Vzz_1e21_V_per_m2": 15.8, "asymmetry": 0.16}, "F3": {"Vzz_1e21_V_per_m2": 15.7, "asymmetry": 0.16}, "F4": {"Vzz_1e21_V_per_m2": 15.3, "asymmetry": 0.01}, "F5": {"Vzz_1e21_V_per_m2": 15.7, "asymmetry": 0.11}, "F6": {"Vzz_1e21_V_per_m2": 15.6, "asymmetry": 0.19}, "F7": {"Vzz_1e21_V_per_m2": 8.95, "asymmetry": 0.23}}}, "structure": {"cell": {"a": 5.523, "b": 5.192, "c": 7.9, "beta": 107.87}, "sites": [["Mn", "2a", 0.1562, 0, 0.2721], ["Sc", "2a", 0.3765, 0.0069, 0.7981], ["F", "2a", 0.0812, 0.9878, 0.0411], ["F", "2a", 0.036, 0.214, 0.731], ["F", "2a", 0.1217, 0.6986, 0.7435], ["F", "2a", 0.2297, 0.001, 0.5146], ["F", "2a", 0.3514, 0.2863, 0.2848], ["F", "2a", 0.432, 0.7968, 0.2992], ["F", "2a", 0.4687, 0.2759, 0.9921]], "relaxed_in": "r²SCAN+U (U = 1.7 eV on Mn)", "starting_structure": "a guess, made by putting other elements into another crystal's structure, and relaxing or resizing it with learned potentials"}, "ground_state": {"method": "r²SCAN+U", "program": "dft", "energy_above_hull_meV_per_atom": 0, "magnetic_order": "antiferromagnetic"}, "run_times": {"this_property": ["r²SCAN+U single point with electric field gradients (36 atoms, 100 k-points, spin-polarised): 59 s on 16 vCPUs (AMD EPYC)."]}}